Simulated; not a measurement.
{"defect": "a vacancy of O", "passivant": "Cl", "place": "1.9 Å into the amorphous Al₂O₃ from interface 1, bixbyite In₂O₃(001) under amorphous Al₂O₃", "stack": "amorphous Al₂O₃ on bixbyite In₂O₃(001)", "series": ["the passivants of one O vacancy (at O203, a vacancy of O) in a stack of amorphous Al₂O₃ on bixbyite In₂O₃(001), by the passivant", "Cl at the O vacancy of amorphous Al₂O₃ in a stack of amorphous Al₂O₃ on bixbyite In₂O₃(001), by its depth at interface 1, bixbyite In₂O₃(001) under amorphous Al₂O₃"], "model": "The clean cell has 230 atoms and is 10.2 × 10.2 Å in the plane. It repeats 15 Å of bixbyite In₂O₃ and 12 Å of amorphous Al₂O₃, with no vacuum. The periodic stack has 15 Å of bixbyite In₂O₃(001), at its own lattice, and 12 Å of amorphous Al₂O₃, with two abrupt interfaces and no hydrogen. The glass was melted and quenched between the crystal's faces, with springs to keep the crystal whole, on the learned potential NEP89, and then annealed on the learned potential PET-MAD, while a restraint kept the layers from polarising along the normal. This one was chosen from 8 that r²SCAN relaxed, by their energies, gaps, built-in fields and odd coordinations. r²SCAN aged it by keeping whichever of 140 local disturbances lowered it, and relaxed its atoms and its period. It is one model of many possible local structures. The disorder of so small a cell leaves a built-in field of about 0.5 V/nm in the film, in HSE06, which shifts its levels with depth.", "method": "Plane-wave PAW DFT in our DFT code, with waves that fade out about a cutoff of 510 eV and end at 561, the one k-point (¼, ¼, ¼) and 0.01 eV of Gaussian smearing. The meta-GGA r²SCAN and the screened hybrid HSE06 each relaxed all the atoms, at a fixed lattice. The learned potential PET-MAD, which knows no charge, relaxed 50 starts of the bare defect and 44 with the passivant, and proposed their forms. Rough neutral single points, and then the relaxed states' orbitals, suggested which charges could be stable with the Fermi level between about -0.2 and 4.2 eV on HSE06's scale below. No charge past ±4 was tried, nor past ±2 in a cell that differs from the clean one only by an O atom or an added H. r²SCAN relaxed the likeliest forms, and any that were built by rule, with the charge +2, +1 or 0 when bare and +3, +2, +1 or 0 with the passivant. In each charge that the bare defect or the passivated one held, it also relaxed any new form among the lowest two that another learned potential found from those forms and 32 or more distortions. For the bare and the passivated defect that search had two rounds, whose starts and forms are counted together, repeats included. The second had more and other distortions, and handed up to twice as many forms to r²SCAN. HSE06 relaxed the lowest of them, and further starts. Each charge's lowest state was then solved again with a free spin and a search for lower electronic states. A charge counts only if it stays at the defect, and its periodic images are removed by this study's own solution of Komsa and Pasquarello's model for layered dielectrics. The single points are only of the charges that HSE06 holds. So small a cell can't show a shallow level. A layer's band edges are calculated apart, in the same functional on a k-mesh, and lined up by the potential at its inner atoms. They are the bulk material's, and lack a thin layer's confinement, though a monolayer's are those of the lone sheet. A crystal's have r²SCAN's shift from spin–orbit coupling, which nothing else has, and a glass's lie in the tails of its bands. No energy has vibrations or temperature.", "known_errors": "Against 10 measured activation energies of H₂'s reaction with dangling bonds and of the H's loss, with zero-point terms, HSE06 was 0.35 eV off on average (16% of their size). That missed our marks, but beat predicting no change between like cases. The others' mean misses were: HISS 0.36 eV (17%), r²SCAN 0.39 eV (18%). At the Si and Ge of a channel, its barriers counted from H₂ in the gas were on average 0.33 eV too low (21%), and its energies to free an H atom 0.48 eV too high (18%). Some of the measured barriers count from H₂ dissolved in the oxide, which could move that first error by 0.1 eV (6%) either way. Those are all in Si, SiGe, SiC or SiO₂, and no other material's, passivant's or step's energy was checked. r²SCAN's anharmonic X–H stretches were on average 2.6% from 12 measured ones, some of them on free surfaces. That failed our check, as it did no better between like cases than predicting no change. Against 10 measured levels of dangling bonds at Si and SiC under SiO₂, HSE06 was 0.58 eV off on average (28% of the gap). That failed our check, as it did no better between like cases than predicting no change. On Si its +1/0 levels were on average 0.31 eV too low (28%), and its 0/−1 levels 0.13 eV too high (12%). On SiC those of a C adatom over a second-layer C, which may not be the measured centre, were 2.01 eV too high (62%). Against 46 measured levels of main-group defects in bulk crystals, placed in the middle of such stacks' channels, HSE06 gave a value for 43, and was 0.13 eV off on average (7% of the gap). That missed our marks, but beat predicting no change between like cases. Against 24 measured levels of transition metals placed likewise, HSE06 was 0.18 eV off on average (13% of the gap). That passed our check. Against 9 measured levels in insulators, which are less surely assigned, HSE06 gave a value for 7, and was 0.54 eV off on average (8% of the insulator's calculated gap), mostly too low. That missed our marks, but beat predicting no change between like cases. Against 36 measured valence offsets at insulators, HSE06 was 0.73 eV off on average (36% of their size), mostly too low. That missed our marks, but beat predicting no change between like cases. HSE06's isotropic hyperfine couplings were a median of 22% from 9 measured ones. That missed our marks, but beat predicting no change between like cases. A 4×4 k-mesh moved r²SCAN's formation energies of seven defects by up to 0.03 eV (about 1%) in a stack on Si that is 12 Å wide, and a Si vacancy's by 0.18 eV (about 5%) in one of 11 Å. The search for forms had one round unless the method says two, and it can miss a lower one, above all in a glass. After one round, a harder search put some charge over 0.1 eV lower in r²SCAN in 18 of 70 random defects, by 0.55 eV on average (19% of those formation energies) and up to 1.3. After two, a third round did so in 8 of 50 others, by 0.47 eV on average (23% of those formation energies) and up to 1.0. A state with fewer than two unpaired electrons had our DFT code's light search for lower electronic states, and its standard one lowered none of 180 such states. In 139 defects, VASP's r²SCAN levels on the same structures differed by 0.02 eV on average (0.8% of the first layer's HSE06 gap). In 73 cases drawn at random, a wider search from another seed found a passivated form over 0.1 eV lower in r²SCAN for 21, by up to 3.44 eV (74% of its binding energy). In 69 cases, VASP's r²SCAN binding energy on the same structures differed by 0.03 eV on average (0.5%).", "notes": ["Bare: In HSE06 these atoms have left their sites in the clean stack, by up to 2.2 Å: in charge +2, Al164. The energies and levels of such a charge include that rearrangement.", "Bare: No vacancy was annealed. An ionic glass can close up around an ionised one, so charge +2 may reach lower forms, which would raise its levels. In two bulk cells of amorphous IGZO, anneals gained 0.5 to 0.9 eV, though much of that may have been the glass's own ageing.", "Bare: The defect may have further levels in its own layer's wider gap, since a charge whose orbital lies in the bands of bixbyite In₂O₃ can't be kept on it here.", "Bare: A level within about 1 eV of an edge of amorphous Al₂O₃ may be that of a carrier which the glass traps by itself, beside the defect.", "Bare: At a level outside the gap of bixbyite In₂O₃, one of the two charges would in time give its carrier to those bands. It stays at the defect here, since this thin cell's gap is wider or its own atoms hold it.", "With the passivant: Other charges were tried only in r²SCAN, which gave none that HSE06 took up. This cell can't show a shallow level.", "With the passivant: The defect may have further levels in its own layer's wider gap, since a charge whose orbital lies in the bands of bixbyite In₂O₃ can't be kept on it here."], "conventions": "Edges, levels and orbitals count from each functional's own valence edge of bixbyite In₂O₃, where that layer comes nearest to the bare defect. A built-in field makes that edge vary with depth, which moves any energy that changes the charge. A binding energy is what it takes to remove the passivant, and a reaction energy is negative where passivation gives energy off. An energy at an edge or at mid-gap has the Fermi level there in bixbyite In₂O₃, and each defect in its lowest held charge. Atoms keep their numbers in the clean stack, added ones follow those, and z runs across the layers. Each near atom is at its periodic image nearest the defect, so a bond may cross the cell's edge. An IAO charge is an atom's charge in our DFT code's intrinsic atomic orbitals.", "band_edges_eV": {"HSE06": {"bixbyite In₂O₃": {"valence": 0.0, "conduction": 2.6}, "amorphous Al₂O₃": {"valence": -0.1, "conduction": 5.34}}, "HISS": {"bixbyite In₂O₃": {"valence": 0.0, "conduction": 3.55}, "amorphous Al₂O₃": {"valence": -0.17, "conduction": 6.33}}, "TASK": {"bixbyite In₂O₃": {"valence": 0.0, "conduction": 2.67}, "amorphous Al₂O₃": {"valence": -0.04, "conduction": 6.07}}, "r²SCAN": {"bixbyite In₂O₃": {"valence": 0.0, "conduction": 1.67}, "amorphous Al₂O₃": {"valence": 0.02, "conduction": 4.4}}, "G₀W₀ from HSE06, in the bulk crystal, on HSE06's scale, with no like correction to the defect's levels": {"known_error": "G₀W₀'s edges aren't shown to be better than the hybrids'. It has no vertex terms or vibrations, its gap of Si is 1.41 eV, or 26% over the 1.12 measured at room temperature, and a start from r²SCAN made seven crystals' gaps 6 to 15% narrower.", "bixbyite In₂O₃": {"conduction": 2.54}}}, "binding_energy_eV": {"against a free Cl atom": {"at the conduction edge": {"HISS": 2.1}}}, "effect on the gap of bixbyite In₂O₃": {"bare, it has the charge +2 across the gap, as a fixed charge or an ionised donor; with the passivant, it has the charge +1 across the gap, as a fixed charge or an ionised donor": ["HSE06", "HISS", "r²SCAN"]}, "lowest_held_charges_as_the_Fermi_level_rises_through_that_gap": {"bare": {"HSE06": ["+2"], "HISS": ["+2"], "TASK": ["+2"], "r²SCAN": ["+2"]}, "passivated": {"HSE06": ["+1"], "HISS": ["+1"], "r²SCAN": ["+1"]}}, "charge_transition_levels_eV": {"bare": {"+2/0": {"HSE06": 4.36, "HISS": 5.11, "TASK": 3.93, "r²SCAN": 3.59}}, "passivated": "No deep level was found."}, "agreement_of_the_functionals": {"spread_of_the_binding_energy_at_mid-gap": "0.70 eV, or 159% of HSE06's binding energy", "all_give_the_reaction_with_the_elements_one_sign": true, "all_give_one_effect_on_the_gap": true}, "bare_at_mid-gap_in_HSE06": [{"charge": "+2", "net_spin_moment_mu_B": 0, "atoms": [{"atom": "Al140", "bonds_angstrom": {"O227": 1.706, "O224": 1.729, "O205": 1.802, "O216": 1.808}, "bond_angles_degrees": [99.5, 100.3, 104.5, 111.1, 114.0, 123.1], "iao_charge": 1.3, "iao_charge_in_the_clean_stack": 1.31}, {"atom": "Al143", "bonds_angstrom": {"O113": 1.766, "O206": 1.782, "O120": 1.783, "O114": 1.811}, "bond_angles_degrees": [90.2, 96.5, 106.3, 114.3, 117.7, 122.9], "iao_charge": 1.37, "iao_charge_in_the_clean_stack": 1.31}, {"atom": "Al164", "bonds_angstrom": {"O196": 1.838, "O225": 1.911, "O171": 1.935, "O221": 1.949, "O199": 1.975, "O180": 2.046}, "iao_charge": 1.3, "iao_charge_in_the_clean_stack": 1.33}, {"atom": "In47", "bonds_angstrom": {"O98": 2.043, "O205": 2.087, "O99": 2.095, "O118": 2.136, "O216": 2.426}, "iao_charge": 1.26, "iao_charge_in_the_clean_stack": 1.26}, {"atom": "O219", "bonds_angstrom": {"Al160": 1.782, "Al130": 2.037, "In43": 2.123}, "bond_angles_degrees": [103.0, 119.6, 125.9], "iao_charge": -0.84, "iao_charge_in_the_clean_stack": -0.87}, {"atom": "In48", "bonds_angstrom": {"O172": 2.059, "O97": 2.073, "O100": 2.09, "O114": 2.117, "O193": 2.4}, "iao_charge": 1.27, "iao_charge_in_the_clean_stack": 1.26}, {"atom": "O206", "bonds_angstrom": {"Al143": 1.782, "Al156": 1.804, "In46": 2.156}, "bond_angles_degrees": [96.7, 127.1, 136.1], "iao_charge": -0.87, "iao_charge_in_the_clean_stack": -0.82}, {"atom": "Al125", "bonds_angstrom": {"O184": 1.717, "O201": 1.828, "O223": 1.828, "O200": 1.854}, "bond_angles_degrees": [92.8, 97.5, 97.6, 109.9, 117.6, 141.5], "iao_charge": 1.35, "iao_charge_in_the_clean_stack": 1.33}], "distances_across_the_defect_angstrom": {"Al140–Al143": 3.9, "Al140–Al164": 4.9, "Al143–Al164": 5.12}, "new_bonds_angstrom": {"In41–O190": 2.5, "Al130–O219": 2.04, "Al140–O216": 1.81, "Al153–O215": 1.95, "Al164–O180": 2.05, "Al164–O221": 1.95}, "broken_bonds_angstrom": {"In47–O219": 2.55, "In48–O206": 3.11, "Al125–O215": 2.52, "Al133–O196": 2.91, "Al148–O210": 2.54, "Al150–O165": 2.68, "Al150–O196": 3.23, "Al156–O180": 2.65, "Al164–O184": 3.51}, "largest_move_of_a_host_atom_angstrom": {"within 5 Å": 2.19, "beyond": 0.75}, "included_correction_for_periodic_images_eV": 0.11}], "passivated_in_HSE06": [{"charge": "+1", "net_spin_moment_mu_B": 0, "atoms": [{"atom": "Cl231", "bonds_angstrom": {"Al143": 2.191, "Al140": 2.43}, "bond_angles_degrees": [115.8], "iao_charge": -0.14}, {"atom": "Al148", "bonds_angstrom": {"O230": 1.752, "O191": 1.804, "O170": 1.827, "O198": 1.831, "O210": 2.019}, "iao_charge": 1.3, "iao_charge_in_the_clean_stack": 1.27}, {"atom": "O165", "bonds_angstrom": {"Al155": 1.782, "Al133": 1.916, "Al150": 2.045, "Al128": 2.167}, "bond_angles_degrees": [80.8, 84.8, 89.0, 90.1, 129.0, 138.6], "iao_charge": -0.87}], "new_bonds_angstrom": {"Al128–O165": 2.17, "Al140–Cl231": 2.43, "Al143–Cl231": 2.19, "Al164–O221": 1.91}, "broken_bonds_angstrom": {"Al148–O165": 2.59}, "largest_move_of_a_host_atom_angstrom": {"within 5 Å": 0.9}, "included_correction_for_periodic_images_eV": 0.05, "near_atoms_angstrom": {"Cl231": [0.0, 0.0, 0.0], "Al143": [1.21, -1.11], "Al140": [-1.24, -1.63, -1.3], "O224": [-1.77, 0.35], "O184": [1.1, 0.11, 2.63], "O113": [-0.06, 2.11, -1.98], "O120": [2.09, 1.98, 0.4], "Al164": [1.61, -1.59], "O206": [2.4, -1.66], "O227": [-0.37, -2.27], "O199": [2.95, -0.7], "O201": [-1.93, 0.08, 2.53], "Al134": [-2.21, 1.64, 1.61], "O205": [0.13, -2.35, -2.19], "O171": [1.62, -2.8], "O176": [-1.44, 2.94, 0.45], "O115": [-3.25, 0.58, 0.54], "O230": [-2.51, -2.71, 2.48], "O170": [-1.77, 4.7, 2.63], "Al148": [-2.7, -4.13, 3.48], "Al133": [4.67, -3.14, 2.28], "O191": [-1.44, -3.73, 4.7], "Al128": [3.1, -3.13, 4.55], "O210": [-4.41, -4.69, 2.57], "O165": [-4.94, -3.0, 4.12], "Al155": [-4.85, -1.56, 5.15], "O198": [-3.35, 4.81, 4.69], "Al150": [5.05, -5.03, 4.32]}}], "higher_forms_with_the_passivant": {"charge +1": {"r²SCAN": [{"eV_higher": 0.21, "net_spin_moment_mu_B": 0, "new_bonds_angstrom": {"Al128–O165": 2.15, "Al140–O216": 1.89, "Al140–Cl231": 2.48, "Al143–O199": 2.05, "Al143–Cl231": 2.16, "Al164–O221": 1.88}, "broken_bonds_angstrom": {"O113–Al143": 3.36, "Al148–O165": 2.63}}]}}, "charges_tried_and_not_held_with_the_passivant": {"r²SCAN": {"+3": "the charge or a change of bonds went elsewhere in the stack", "+2": "the charge or a change of bonds went elsewhere in the stack", "0": "an electron lay in the stack's own empty states, wholly or in part"}}, "run_times": ["r²SCAN relaxation in our DFT code, 27 runs (229 to 230 atoms): 62 to 462 s each on 16 vCPUs (AMD EPYC, AMD EPYC 9755, Intel Xeon, Intel Xeon 6975P-C).", "search of the defect's forms with the learned potential PET-MAD, 4 runs (229 to 230 atoms): 150 to 301 s each on 16 vCPUs (AMD EPYC, Intel Xeon).", "r²SCAN single point with a search for lower states in our DFT code, 5 runs (229 to 230 atoms): 100 to 514 s each on 16 vCPUs (AMD EPYC, Intel Xeon).", "r²SCAN rough single points on the proposed forms in our DFT code, 8 runs (229 to 230 atoms): 41 to 251 s each on 16 vCPUs (AMD EPYC, Intel Xeon, Intel Xeon 6975P-C).", "relaxations with a learned potential, and not DFT, 6 runs (229 to 230 atoms): 7 to 10 s each on one shared H100.", "HSE06 relaxation in our DFT code, 5 runs (229 to 230 atoms): 186 to 1,247 s each on 16 vCPUs (AMD EPYC, AMD EPYC 9755, Intel Xeon).", "HSE06 single point with a search for lower states in our DFT code, 4 runs (229 to 230 atoms): 371 to 672 s each on 32 vCPUs (AMD EPYC, Intel Xeon).", "HISS single point with a search for lower states in our DFT code, 4 runs (229 to 230 atoms): 462 to 992 s each on 32 vCPUs (AMD EPYC, AMD EPYC 9755).", "TASK single point with a search for lower states in our DFT code, 3 runs (229 to 230 atoms): 94 to 157 s each on 16 vCPUs (AMD EPYC, Intel Xeon)."]}